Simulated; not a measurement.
{"material": "amorphous Ta₈₅W₁₅ oxide", "family": "optical oxide films and glasses", "design": {"base": "Ta", "second": "W", "second_percent": 15, "third": null, "third_percent": 0, "fourth": null, "fourth_percent": 0}, "nominal_atomic_percent": {"O": 72.03, "Ta": 23.78, "W": 4.2}, "method": "One cell of this glass, which learned potentials quenched from the melt and DFT then relaxed. One cell's values scatter about the glass's. Springs kept the hot anions from pairing. So fast a quench leaves more disorder than a real glass has, and the composition may really crystallise or unmix. VASP then calculated the cells in r²SCAN+rVV10 at one k-point, without spin. A learned potential proposes how the ions follow a strain or a field, and directions in which it slides are pinned. That can leave one cell's modulus a fifth too high. The moduli are Voigt's averages, an upper bound. Neighbours are counted within 1.32 times the cation's usual distance to its three nearest anions, and their means are over the cations. The mean bond length averages each kind of bond's median. The formation energy is from the elements' crystals and molecules, with no correction. The electrons' responses are plain r²SCAN's. The spectrum is of independent electrons on a finer mesh, with the empty bands raised by HSE06's shift. Tauc's line is fitted where α is 30,000 to 200,000 per cm, and no gap is given where it ends well below the cells' lowest transitions. The index is at 633 nm, from ε∞ in a finite field, with that spectrum's dispersion.", "check_against_measurements": {"summary": "Against measurements on dense films and bulk glasses of oxides and oxynitrides, this method's mean error, and its root-mean-square error in a change, were: density 1% low and 5% (45 cases); Young's modulus 18% low and 21% (29 cases); index 1% high and 3% (34 cases); dielectric constant κ 3% low and 37% (76 cases); Tauc gap 13% low and 23% (31 cases, and 1 with no value). Over amorphous materials of all sorts, they were 1% high and 2% for 50 bond lengths, and 1% high and 13% for 53 coordination numbers. No formation energy or thermal conductivity was compared.", "properties": {"density": {"bar": "met", "least_change_taken_as_resolved": "12%"}, "Young's modulus": {"bar": "missed, with an error in a change of 21% (23% among films), against a bar of 11% and 64% for predicting no change", "least_change_taken_as_resolved": "26%"}, "refractive index": {"bar": "missed, with an error in a change of 4.1% among films, against a bar of 3.5% and 19% for predicting no change", "least_change_taken_as_resolved": "7%"}, "dielectric constant κ": {"bar": "missed, with an error in a change of 37% (45% among films), against a bar of 15% and 90% for predicting no change", "least_change_taken_as_resolved": "57%"}, "Tauc gap": {"bar": "missed, with an error in a change of 23%, against a bar of 9% and 39% for predicting no change", "least_change_taken_as_resolved": "26%"}, "mean bond length": {"bar": "missed, with an error in a change of 2.7% among films, against a bar of 2% and 22% for predicting no change", "least_change_taken_as_resolved": "4%"}, "mean coordination number": {"bar": "missed, with an error in a change of 13% (15% among films), against a bar of 10% and 69% for predicting no change", "least_change_taken_as_resolved": "17%"}}}, "atoms_in_the_cell": {"O": 75, "Ta": 24, "W": 5}, "density_g_per_cm3": 6.9, "youngs_modulus_gpa": 73.414, "mean_coordination": 5.483, "mean_bond_length_angstrom": 1.934, "formation_energy_ev_per_atom": -2.871, "static_dielectric_constant": 17.036, "refractive_index": 2.055, "tauc_gap_ev": 4.416, "bulk_modulus_gpa": 49.262, "shear_modulus_gpa": 29.327, "electronic_dielectric_constant": 4.032, "hse06_gap_between_levels_at_gamma_ev": 4.423, "failures": [], "structure_from_the_learned_potential": {"cubic_cell_side_angstrom": 11.62, "positions_angstrom": {"O": [[7.803, 4.546, 2.588], [0.751, 3.77, 0.403], [6.939, 10.832, 9.604], [8.063, 9.368, 3.16], [2.282, 6.995, 8.357], [1.238, 5.564, 10.359], [10.851, 8.274, 2.155], [4.726, 7.086, 7.015], [7.061, 5.826, 6.523], [9.293, 8.989, 5.675], [2.271, 10.652, 0.41], [3.737, 8.727, 9.94], [2.971, 1.939, 11.528], [0.622, 11.043, 6.34], [6.663, 8.19, 10.877], [6.024, 3.837, 8.625], [9.47, 11.12, 0.901], [2.092, 6.042, 2.639], [2.776, 0.039, 5.203], [6.157, 6.438, 4.23], [10.482, 2.059, 3.597], [0.208, 8.916, 4.683], [2.689, 0.869, 2.345], [0.115, 6.221, 0.884], [5.569, 1.389, 10.026], [10.484, 1.42, 7.946], [5.394, 0.976, 7.23], [5.05, 6.35, 10.036], [7.897, 0.474, 3.024], [0.132, 1.128, 1.329], [4.963, 9.784, 7.804], [4.821, 4.516, 2.932], [9.622, 6.533, 6.669], [3.196, 6.723, 0.215], [2.121, 9.696, 8.23], [9.373, 7.076, 3.665], [11.404, 7.944, 7.891], [9.074, 2.083, 1.332], [5.537, 7.069, 1.483], [6.32, 2.434, 1.0], [6.646, 5.013, 0.481], [9.235, 0.681, 10.162], [3.72, 5.742, 4.874], [4.735, 3.734, 10.997], [7.765, 5.858, 9.819], [2.916, 3.96, 1.557], [7.684, 1.818, 8.129], [1.079, 8.63, 10.49], [10.777, 4.903, 2.96], [0.745, 11.382, 9.59], [8.78, 7.109, 0.72], [10.104, 4.144, 5.503], [2.696, 1.879, 7.419], [9.294, 9.24, 10.542], [3.376, 2.888, 4.774], [7.998, 3.208, 10.582], [7.548, 3.279, 5.959], [10.077, 10.144, 7.959], [10.358, 10.816, 3.401], [4.358, 9.324, 0.887], [1.296, 4.713, 4.819], [3.739, 11.328, 9.667], [8.395, 8.088, 8.457], [9.608, 4.741, 0.581], [6.991, 10.59, 0.703], [2.508, 9.905, 3.309], [4.722, 0.4, 0.913], [5.116, 4.127, 6.294], [10.712, 3.294, 9.936], [10.524, 6.441, 9.982], [0.674, 2.207, 5.54], [9.053, 4.072, 8.143], [2.859, 8.786, 5.998], [1.34, 3.054, 3.054], [5.326, 10.62, 3.079]], "Ta": [[10.097, 6.477, 2.016], [2.792, 4.518, 3.627], [3.485, 8.454, 7.904], [7.985, 3.496, 0.928], [11.376, 11.427, 7.945], [11.053, 4.769, 10.964], [0.727, 7.199, 9.422], [10.119, 8.946, 3.772], [8.34, 7.489, 10.541], [5.381, 11.359, 8.718], [3.521, 10.779, 1.9], [1.722, 2.187, 1.362], [4.758, 7.821, 11.475], [6.176, 5.601, 2.478], [8.445, 10.809, 10.971], [1.951, 5.496, 0.845], [10.143, 0.751, 2.277], [2.209, 10.288, 10.171], [8.698, 4.786, 6.53], [11.382, 3.669, 4.219], [9.146, 2.343, 9.204], [6.113, 4.898, 10.214], [6.257, 2.693, 7.184], [1.78, 9.928, 5.075]], "W": [[7.036, 10.662, 2.512], [2.367, 1.738, 5.74], [5.298, 5.878, 5.819], [4.871, 1.958, 11.535], [9.69, 8.25, 7.269]]}}, "structure_relaxed_by_dft": {"cubic_cell_side_angstrom": 11.586, "positions_angstrom": {"O": [[7.806, 4.587, 2.591], [0.751, 3.734, 0.395], [6.943, 10.789, 9.547], [8.028, 9.306, 3.111], [2.297, 6.982, 8.371], [1.225, 5.552, 10.351], [10.809, 8.195, 2.169], [4.733, 7.075, 7.024], [7.058, 5.807, 6.46], [9.202, 8.977, 5.661], [2.261, 10.656, 0.402], [3.724, 8.74, 9.916], [2.938, 1.901, 11.469], [0.602, 11.008, 6.29], [6.667, 8.203, 10.819], [5.98, 3.829, 8.569], [9.362, 11.064, 0.952], [2.07, 5.99, 2.618], [2.826, 11.563, 5.257], [6.12, 6.524, 4.212], [10.47, 2.016, 3.641], [0.175, 8.845, 4.702], [2.672, 0.87, 2.37], [0.101, 6.158, 0.902], [5.571, 1.382, 10.007], [10.4, 1.431, 7.912], [5.391, 0.958, 7.134], [5.062, 6.34, 10.006], [7.854, 0.481, 3.045], [0.098, 1.082, 1.336], [4.951, 9.764, 7.775], [4.814, 4.602, 2.894], [9.619, 6.525, 6.656], [3.228, 6.679, 0.221], [2.111, 9.698, 8.181], [9.291, 7.023, 3.674], [11.368, 7.95, 7.886], [9.049, 2.094, 1.363], [5.592, 7.135, 1.454], [6.278, 2.432, 1.028], [6.609, 5.001, 0.483], [9.172, 0.691, 10.179], [3.71, 5.737, 4.853], [4.697, 3.727, 10.941], [7.736, 5.857, 9.757], [2.945, 3.905, 1.529], [7.627, 1.811, 8.116], [1.077, 8.633, 10.471], [10.736, 4.861, 3.015], [0.732, 11.389, 9.533], [8.714, 7.065, 0.74], [10.166, 4.078, 5.597], [2.841, 1.967, 7.371], [9.314, 9.198, 10.518], [3.441, 2.834, 4.65], [7.924, 3.233, 10.559], [7.57, 3.261, 5.927], [10.029, 10.13, 7.942], [10.3, 10.759, 3.43], [4.32, 9.298, 0.883], [1.345, 4.657, 4.841], [3.726, 11.33, 9.593], [8.341, 8.074, 8.431], [9.57, 4.72, 0.598], [6.911, 10.582, 0.672], [2.461, 9.875, 3.299], [4.695, 0.411, 0.937], [5.122, 4.116, 6.21], [10.664, 3.282, 9.906], [10.474, 6.443, 9.988], [0.756, 2.147, 5.526], [8.986, 4.074, 8.153], [2.855, 8.704, 5.973], [1.33, 3.055, 3.014], [5.304, 10.575, 3.086]], "Ta": [[10.04, 6.396, 2.03], [2.818, 4.493, 3.598], [3.482, 8.444, 7.86], [7.933, 3.493, 0.947], [11.329, 11.42, 7.894], [11.013, 4.759, 10.938], [0.729, 7.202, 9.398], [10.057, 8.885, 3.769], [8.346, 7.466, 10.509], [5.39, 11.357, 8.661], [3.511, 10.741, 1.9], [1.69, 2.143, 1.35], [4.76, 7.812, 11.401], [6.194, 5.68, 2.468], [8.398, 10.745, 10.936], [1.964, 5.441, 0.816], [10.077, 0.732, 2.306], [2.203, 10.292, 10.126], [8.706, 4.776, 6.518], [11.395, 3.62, 4.256], [9.093, 2.331, 9.184], [6.12, 4.864, 10.168], [6.225, 2.698, 7.109], [1.757, 9.865, 5.069]], "W": [[7.009, 10.631, 2.488], [2.468, 1.716, 5.705], [5.292, 5.893, 5.786], [4.835, 1.965, 11.507], [9.645, 8.253, 7.254]]}}, "run_times": ["melt and quench on the learned potential PET-MAD-S 1.6, 6 runs (100 to 104 atoms): 4,443 to 10,990 s each on 4 vCPUs (AMD EPYC, Intel Xeon).", "r²SCAN+rVV10 relaxation in VASP, 6 runs (100 to 104 atoms): 569 to 2,565 s each on 16 vCPUs (Intel Xeon).", "r²SCAN response to a field in VASP, 4 runs (100 to 104 atoms): 1,861 to 3,701 s each on 16 vCPUs (AMD EPYC, Intel Xeon).", "r²SCAN response to a field in VASP (again, by damped steps, as the Born charges had missed their sum rule), 3 runs (100 to 104 atoms): 2,535 to 6,365 s each on 16 vCPUs (AMD EPYC).", "r²SCAN+rVV10 force constants in VASP, 4 runs (100 to 104 atoms): 573 to 990 s each on 16 vCPUs (AMD EPYC, Intel Xeon).", "r²SCAN+rVV10 elastic constants in VASP, 6 runs (100 to 104 atoms): 795 to 1,537 s each on 16 vCPUs (AMD EPYC, Intel Xeon).", "HSE06 levels in VASP, 4 runs (100 to 104 atoms): 262 to 380 s each on 16 vCPUs (AMD EPYC, Intel Xeon).", "r²SCAN optical spectrum in VASP, 4 runs (100 to 104 atoms): 622 to 980 s each on 16 vCPUs (AMD EPYC, Intel Xeon)."]}